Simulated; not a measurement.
{"formula": "ScPd2Ag", "space_group": "P4/mmm", "property": "Bader charges", "method": {"name": "r²SCAN, with Bader's analysis of the density", "program": "our DFT code", "known_error": "In our tests on over 100 crystals, our DFT code's and VASP's mean charges of an element differed by 0.01 e in the median, and by about 0.3 e at most, in perchlorates, where our DFT code's match a calculation with all the electrons."}, "notes": ["A Bader charge is not an oxidation state: in a salt it's usually smaller, and in an alloy it also counts how the atoms share the space.", "Our own script averages the atoms' charges, and gives any maximum of the density on a bond between two like atoms of a non-metal or metalloid to those atoms.", "Electrons between the atoms, as in an electride, count as an atom's unless the density has a maximum there."], "values": {"mean_charges_e": {"Sc": 1.66, "Pd": -0.68, "Ag": -0.3}, "mean_basin_volumes_Å3": {"Sc": 10.2, "Pd": 18.8, "Ag": 17.3}}, "structure": {"cell": {"a": 4.134, "c": 3.801}, "sites": [["Sc", "1a", 0, 0, 0], ["Pd", "2e", 0, 0.5, 0.5], ["Ag", "1c", 0.5, 0.5, 0]], "relaxed_in": "r²SCAN", "starting_structure": "a calculated one from the Alexandria database"}, "ground_state": {"method": "r²SCAN", "program": "our DFT code", "energy_above_hull_meV_per_atom": 11, "magnetic_order": "none"}, "run_times": {"this_property": ["Our DFT code, r²SCAN single point with Bader charges (4 atoms, 3,168 k-points): 19 s on 4 vCPUs (AMD EPYC)."]}}